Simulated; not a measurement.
{"formula": "WFeRuIr", "space_group": "Pmmm", "property": "Mössbauer parameters", "of": {"nucleus": "193Ir"}, "method": {"name": "r²SCAN", "program": "dft", "known_error": "These runs use the DFT code's usual PAW data, as the ground state did."}, "notes": ["The hyperfine field rests on the calculated magnetic order, leaves out its orbital and dipolar parts, which can be as large, and isn't given as a value. It has hardly been tested at this nucleus, and may be several times off.", "Spin–orbit coupling is left out, which can move the gradients at and beside W and Ir. In our tests it moved some heavy elements' by next to nothing, and Bi's in Bi₂Se₃ by over half.", "The gradients are those of the magnetic state, whose order, uneven filling of the orbitals or slight distortion can give a site a gradient or an asymmetry that the structure's symmetry forbids.", "Where the asymmetry is near 1, the signs and Vzz's axis say little.", "The remaining notes are on the crystal's structure and ground state.", "r²SCAN puts the magnetic metals Cr, Fe and Co too low in energy beside many of their compounds, so one that has been made can seem unstable, most of all where that element is among its competing phases.", "r²SCAN can give a metal moments that are too large, or that the real one lacks, and can choose the wrong order."], "caution": "The crystal's structure or ground state is in some doubt; see the notes after the results.", "values": {"sites": {"Ir": {"isomer_shift_mm_per_s": 1.11, "quadrupole_splitting_mm_per_s": 1.74, "Vzz_1e21_V_per_m2": 10.0, "asymmetry": 0.9, "Vzz_axis": "along a", "contact_hyperfine_field_T": null}}}, "structure": {"cell": {"a": 3.647, "b": 3.848, "c": 3.943}, "sites": [["W", "1a", 0, 0, 0], ["Fe", "1g", 0, 0.5, 0.5], ["Ru", "1f", 0.5, 0.5, 0], ["Ir", "1d", 0.5, 0, 0.5]], "relaxed_in": "r²SCAN", "starting_structure": "a calculated one from the Alexandria database"}, "ground_state": {"method": "r²SCAN", "program": "dft", "energy_above_hull_meV_per_atom": 142, "magnetic_order": "antiferromagnetic"}, "notes_on_the_results": {"notes": ["The parameters are for atoms at rest. Velocities are for the γ ray of 73 keV. The splitting has the sign of eQVzz, for the ground level's tabulated quadrupole moment Q of +751 mb (Stone, IAEA, INDC(NDS)-0833, 2021).", "At Ir the calculation gives a contact hyperfine field of zero.", "By Löwdin's projections in the DFT code, Ir's d orbitals hold 7.94 electrons, and dxy + dx²−y² − (dxz + dyz)/2 − dz² is +0.01, with z along the axis of Vzz. These counts move charge from anions to cations, so they compare only between sites with like neighbours, and to about 0.03 electron. A positive imbalance makes Vzz more positive, but uneven p orbitals, which aren't counted, often outweigh it.", "The isomer shift is against Ir metal, from the density at the nucleus by a straight line that is fitted to the measured shifts of 7 sites. So few sites make the known error itself unsure, and five of them are complex ions, which we calculated in salts of our own choice.", "The remaining notes are on the crystal's structure and ground state.", "Against the structure on which the magnetic orders were first compared, the lowest one's relaxation strains the crystal by up to 1.7%."]}, "run_times": {"this_property": ["r²SCAN single point with electric field gradients (8 atoms, 3,564 k-points, spin-polarised): 2.9 min on 16 vCPUs (Intel Xeon).", "r²SCAN single point with electric field gradients on a coarser k-mesh as a check (8 atoms, 1,728 k-points, spin-polarised): 74 s on 16 vCPUs (Intel Xeon).", "r²SCAN single point (8 atoms, 1,872 k-points, spin-polarised): 2.0 min on 16 vCPUs (Intel Xeon).", "Together these used 99 vCPU-minutes."]}}